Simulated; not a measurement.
{"formula": "PrGa", "space_group": "Cmcm", "property": "electric field gradients and quadrupole couplings", "method": {"name": "r²SCAN", "program": "our DFT code", "known_error": "In our tests on 74 crystals, none a known magnet or with a U, 83 quadrupole couplings lay typically 10% from the measured ones, but small ones can be far off, and in four salts with nearly degenerate d orbitals Fe's Mössbauer splittings were mostly 1.6 to 3 times too large."}, "notes": ["The gradients are for atoms at rest. Vzz is the tensor's principal value of largest size. A coupling is the size of eQVzz/h, for the isotope's tabulated quadrupole moment Q (Stone, IAEA, INDC(NDS)-0833, 2021).", "The gradients are those of the magnetic state, whose order, uneven filling of the orbitals or slight distortion can give a site a gradient or an asymmetry that the structure's symmetry forbids. Where it makes a site's atoms differ, the largest is given. An NQR line leaves out the hyperfine field of that order, which would split it.", "In our tests on five metals of lanthanides with 4f in the core, each relaxed in both codes, our DFT code's and VASP's gradients at atoms other than the lanthanide and Pt differed by up to a quarter, and small ones and their asymmetries by more.", "Any hyperfine field from the 4f moments of Pr is left out.", "The remaining notes are on the crystal's structure and ground state.", "Pr is calculated as trivalent, with its 4f electrons held in the core, so their moment and levels are left out. Its PAW file is pslibrary's, regenerated with an added f projector that was set by agreement with VASP."], "caution": "Some of these results are doubtful; see the notes after them.", "structure": {"cell": {"a": 4.512, "b": 11.367, "c": 4.211}, "sites": [["Pr", "4c", 0, 0.1402, 0.25], ["Ga", "4c", 0, 0.4314, 0.25]], "relaxed_in": "r²SCAN", "starting_structure": "a calculated one from the Materials Project"}, "values": {"sites": {"Pr": {"Vzz_1e21_V_per_m2": null}, "Ga": {"Vzz_1e21_V_per_m2": -2.52, "asymmetry": 0.84, "Vzz_axis": "along a", "isotope": "69Ga", "quadrupole_coupling_size_MHz": 10.4, "highest_NQR_line_MHz": 5.8}}}, "ground_state": {"method": "r²SCAN", "program": "our DFT code", "energy_above_hull_meV_per_atom": 0, "magnetic_order_without_4f_moments": "ferromagnetic"}, "notes_on_the_results": {"notes": ["In 10²¹ V/m², Vzz comes out as −2.69 (asymmetry 0.01) at Pr. That isn't given as a value, since the 4f electrons are frozen as a round shell, which leaves out their own gradient.", "By Löwdin's projections, Ga's p orbital along the axis of Vzz holds 0.88 electrons, and the two across it 0.79 each on average. These counts move charge from anions to cations, so they compare only between sites with like neighbours, and to about 0.03 electron. In our tests an imbalance of under 0.2 electron followed the gradient poorly.", "Where the asymmetry is near 1, Vzz's sign and axis say little.", "The remaining notes are on the crystal's structure and ground state.", "Learned potentials relaxed some other structures of this formula and put them higher, and DFT didn't calculate them, so one may still be lower.", "DFT often gives a metal weak moments, outside its 4f shells, that the real one lacks, so this one's may not be real."]}, "run_times": {"this_property": ["Our DFT code, r²SCAN single point with electric field gradients, 2 runs (4 atoms, spin-polarised): 58 s (3,840 k-points) and 2.0 min (9,600 k-points) on 16 vCPUs (AMD EPYC).", "Our DFT code, r²SCAN single point (4 atoms, 1,944 k-points, spin-polarised): 42 s on 16 vCPUs (AMD EPYC).", "Together these used 59 vCPU-minutes."]}}